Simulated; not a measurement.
{"formula": "Ag3AlTe4", "space_group": "I-42m", "property": "Bader charges", "method": {"name": "r²SCAN+rVV10, with Bader's analysis of the density", "program": "our DFT code", "known_error": "In our tests on over 100 crystals, our DFT code's and VASP's mean charges of an element differed by 0.01 e in the median, and by about 0.3 e at most, in perchlorates, where our DFT code's match a calculation with all the electrons."}, "notes": ["A Bader charge is not an oxidation state: in a salt it's usually smaller, and in an alloy it also counts how the atoms share the space.", "Our own script averages the atoms' charges, and gives any maximum of the density on a bond between two like atoms of a non-metal or metalloid to those atoms.", "Electrons between the atoms, as in an electride, count as an atom's unless the density has a maximum there.", "The values leave out spin–orbit coupling."], "values": {"mean_charges_e": {"Ag": 0.14, "Al": 1.97, "Te": -0.59}, "mean_basin_volumes_Å3": {"Ag": 24.4, "Al": 8.6, "Te": 40.2}}, "structure": {"cell": {"a": 6.186, "c": 12.697}, "sites": [["Ag", "2a", 0, 0, 0], ["Ag", "4d", 0, 0.5, 0.25], ["Al", "2b", 0, 0, 0.5], ["Te", "8i", 0.2423, 0.2423, 0.3791]], "relaxed_in": "r²SCAN+rVV10", "starting_structure": "a calculated one from the Alexandria database"}, "ground_state": {"method": "r²SCAN+rVV10", "program": "our DFT code", "energy_above_hull_meV_per_atom": 88, "magnetic_order": "none"}, "run_times": {"this_property": ["Our DFT code, r²SCAN+rVV10 single point with Bader charges (8 atoms, 392 k-points): 78 s on 4 vCPUs (Intel Xeon)."]}}